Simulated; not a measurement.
{"formula": "Ti4SiB", "space_group": "P4/mcc", "property": "electric field gradients and quadrupole couplings", "method": {"name": "r²SCAN", "program": "dft", "known_error": "In our tests on 74 crystals, 83 quadrupole couplings of various elements lay typically 10% from the measured ones, and within 25% four times in five, though small ones can be far off."}, "notes": ["The gradients are for atoms at rest. Vzz is the tensor's principal value of largest size. A coupling is the size of eQVzz/h, for the isotope's tabulated quadrupole moment Q (Stone, IAEA, INDC(NDS)-0833, 2021)."], "caution": "Some of these results are doubtful; see the notes after them.", "structure": {"cell": {"a": 5.907, "c": 4.829}, "sites": [["Ti", "8m", 0.1749, 0.3555, 0], ["Si", "2a", 0, 0, 0.25], ["B", "2c", 0.5, 0.5, 0.25]], "relaxed_in": "r²SCAN", "starting_structure": "a calculated one from the Alexandria database"}, "values": {"sites": {"Ti": {"Vzz_1e21_V_per_m2": 2.54, "asymmetry": 0.1, "isotope": "49Ti", "quadrupole_coupling_size_MHz": 15.2, "highest_NQR_line_MHz": 3.25}, "Si": {"Vzz_1e21_V_per_m2": 3.52, "asymmetry": 0.0}, "B": {"Vzz_1e21_V_per_m2": 1.34, "asymmetry": 0.0, "Vzz_axis": "along c (towards a neighbouring B)", "isotope": "11B", "quadrupole_coupling_size_MHz": 1.32, "highest_NQR_line_MHz": 0.658}}}, "ground_state": {"method": "r²SCAN", "program": "dft", "energy_above_hull_meV_per_atom": 104, "magnetic_order": "none"}, "notes_on_the_results": {"notes": ["By Löwdin's projections, B's p orbital along the axis of Vzz holds 0.74 electrons, and the two across it 1.04 each on average. These counts move charge from anions to cations, so they compare only between sites with like neighbours, and to about 0.03 electron. In our tests such counts followed large changes of a gradient, but not always those of about 10%.", "At Ti and Si, a coarser mesh of k-points may change the gradient by up to a quarter, or by 0.04 × 10²¹ V/m² where it is small."]}, "run_times": {"this_property": ["r²SCAN single point with electric field gradients (12 atoms, 1,134 k-points): 7 s on 16 vCPUs (Intel Xeon).", "r²SCAN single point with electric field gradients (12 atoms, 500 k-points): 22 s on 4 vCPUs (Intel Xeon).", "r²SCAN single point (12 atoms, 500 k-points): 29 s on 4 vCPUs (Intel Xeon).", "Together these used 5.3 vCPU-minutes."]}}